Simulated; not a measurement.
{"formula": "Ho6MnTe2", "space_group": "P-62m", "property": "shifts of the vibrations at Γ with pressure", "method": {"name": "harmonic modes at Γ, from force constants by displacements in r²SCAN+rVV10, in cells with 2% less and more volume, with the shape and atoms relaxed, in the same magnetic order", "program": "Our DFT code, with our own scripts for the modes and their slopes", "known_error": "In our only test on a metal, Sb, the slope was nearly twice the measured one, while in 14 insulators without moments, half of 62 measured slopes, all under 10 cm⁻¹ per GPa, were met within 0.4."}, "notes": ["A Grüneisen parameter is −d ln ν/d ln V, and a slope is that times the frequency over the bulk modulus, both at zero pressure and 0 K.", "In our tests, two codes' Grüneisen parameters differed by up to 0.15 for lines above 170 cm⁻¹, and mostly by up to 0.4 for those from 90 to 150, and none under 90 was compared. For a line near 90 cm⁻¹ that pressure softens fast, they were −5.9 and −4.4.", "In our tests on 20 non-magnetic metals in r²SCAN, 1.5 times the k-points along each axis changed the highest line's Grüneisen parameter by 3% or less in 18, and by 10 and 14% in the other two.", "The k-points can move a metal's low modes far: in our tests a denser mesh raised one by half in one metal, and made a large imaginary one real in another.", "Our tests of these vibrations against measurement had no crystal with a partly filled 4f shell in the core.", "The values leave out spin–orbit coupling.", "The remaining notes are on the crystal's structure and ground state.", "Ho is calculated as trivalent, with its 4f electrons held in the core, so their moment and levels are left out. Its PAW file is pslibrary's, regenerated with an added f projector that was set by agreement with VASP.", "The ground state's values with spin–orbit coupling are our DFT code's without it, plus the changes that VASP finds in r²SCAN, since our DFT code can't add it with our PAW files that hold 4f electrons in the core.", "r²SCAN+rVV10 can give a metal moments that are too large, or that the real one lacks, and can choose the wrong order."], "caution": "Some of these results are doubtful; see the notes after them.", "values": {"highest_mode_slope_cm-1_per_GPa": 2.4, "highest_mode_gruneisen_parameter": 0.67, "least_gruneisen_parameter_of_modes_from_50_cm-1": 0.67, "modes": [{"frequency_cm-1": 73, "symmetry": "E′", "allowed_in": "Raman and infrared", "gruneisen_parameter": 0.8, "slope_cm-1_per_GPa": 0.9, "kinetic_energy_and_motion": "Ho 59%, Te 32%"}, {"frequency_cm-1": 74, "symmetry": "A2′", "allowed_in": "neither Raman nor infrared", "gruneisen_parameter": 2.2, "slope_cm-1_per_GPa": 2.8, "kinetic_energy_and_motion": "Ho 100%"}, {"frequency_cm-1": 77, "symmetry": "E′", "allowed_in": "Raman and infrared", "gruneisen_parameter": 1.6, "slope_cm-1_per_GPa": 2.0, "kinetic_energy_and_motion": "Ho 90%"}, {"frequency_cm-1": 82, "symmetry": "A2″", "allowed_in": "infrared", "gruneisen_parameter": 0.8, "slope_cm-1_per_GPa": 1.0, "kinetic_energy_and_motion": "Te 49%, Ho 46%"}, {"frequency_cm-1": 87, "symmetry": "A1′", "allowed_in": "Raman", "gruneisen_parameter": 1.1, "slope_cm-1_per_GPa": 1.5, "kinetic_energy_and_motion": "Ho 100%"}, {"frequency_cm-1": 88, "symmetry": "A1″", "allowed_in": "neither Raman nor infrared", "gruneisen_parameter": 2.2, "slope_cm-1_per_GPa": 3.1, "kinetic_energy_and_motion": "Te 100%; stretches Ho–Te"}, {"frequency_cm-1": 92, "symmetry": "E″", "allowed_in": "Raman", "gruneisen_parameter": 0.8, "slope_cm-1_per_GPa": 1.1, "kinetic_energy_and_motion": "Ho 100%"}, {"frequency_cm-1": 95, "symmetry": "E″", "allowed_in": "Raman", "gruneisen_parameter": 1.2, "slope_cm-1_per_GPa": 1.9, "kinetic_energy_and_motion": "Ho 100%"}, {"frequency_cm-1": 108, "symmetry": "E′", "allowed_in": "Raman and infrared", "gruneisen_parameter": 1.5, "slope_cm-1_per_GPa": 2.6, "kinetic_energy_and_motion": "Ho 81%, Te 16%"}, {"frequency_cm-1": 109, "symmetry": "A2′", "allowed_in": "neither Raman nor infrared", "gruneisen_parameter": 1.5, "slope_cm-1_per_GPa": 2.7, "kinetic_energy_and_motion": "Ho 100%"}, {"frequency_cm-1": 115, "symmetry": "A2″", "allowed_in": "infrared", "gruneisen_parameter": 2.0, "slope_cm-1_per_GPa": 3.9, "kinetic_energy_and_motion": "Ho 68%, Te 31%; stretches Ho–Te"}, {"frequency_cm-1": 123, "symmetry": "A1′", "allowed_in": "Raman", "gruneisen_parameter": 1.3, "slope_cm-1_per_GPa": 2.7, "kinetic_energy_and_motion": "Ho 100%"}, {"frequency_cm-1": 127, "symmetry": "E′", "allowed_in": "Raman and infrared", "gruneisen_parameter": 1.8, "slope_cm-1_per_GPa": 3.7, "kinetic_energy_and_motion": "Te 57%, Ho 28%; stretches Ho–Te"}, {"frequency_cm-1": 132, "symmetry": "E′", "allowed_in": "Raman and infrared", "gruneisen_parameter": 1.9, "slope_cm-1_per_GPa": 4.1, "kinetic_energy_and_motion": "Te 64%, Ho 36%; stretches Ho–Te"}, {"frequency_cm-1": 157, "symmetry": "E′", "allowed_in": "Raman and infrared", "gruneisen_parameter": 1.0, "slope_cm-1_per_GPa": 2.5, "kinetic_energy_and_motion": "Mn 66%, Ho 29%"}, {"frequency_cm-1": 213, "symmetry": "A2″", "allowed_in": "infrared", "gruneisen_parameter": 0.67, "slope_cm-1_per_GPa": 2.4, "kinetic_energy_and_motion": "Mn 91%"}], "bulk_modulus_GPa": 61, "percent_change_of_axes_for_1_percent_of_volume": {"a": 0.28, "c": 0.44}}, "structure": {"cell": {"a": 8.173, "c": 4.1}, "sites": [["Ho", "3f", 0.3966, 0, 0], ["Ho", "3g", 0.7599, 0, 0.5], ["Mn", "1a", 0, 0, 0], ["Te", "2d", "1/3", "2/3", 0.5]], "relaxed_in": "r²SCAN+rVV10", "starting_structure": "a calculated one from the Materials Project"}, "ground_state": {"method": "r²SCAN+rVV10", "program": "our DFT code", "energy_above_hull_meV_per_atom": 0, "magnetic_order_without_4f_moments": "ferrimagnetic"}, "notes_on_the_results": {"notes": ["If it's really a metal, free electrons largely hide the infrared lines.", "A separate calculation of its harmonic spectrum, by frozen waves, found no imaginary mode at its own wavevectors."]}, "run_times": {"this_property": ["Our DFT code, r²SCAN+rVV10 relaxation in a fixed cell, 5 runs (9 atoms, 432 k-points, spin-polarised): from 34 s (1 step) to 85 s (4 steps) on 16 vCPUs (AMD EPYC), summing to 5.0 min.", "Our DFT code, r²SCAN+rVV10 finite-difference Γ-point phonons with their ground state, 3 runs (9 atoms, 432 k-points, spin-polarised): 17 to 23 min each on 16 vCPUs (Intel Xeon), summing to 60 min.", "Together these used 17 vCPU-hours."]}}